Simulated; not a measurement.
{"formula": "Tl2SiSe3", "space_group": "P-1", "property": "orbital make-up of the electronic states", "method": {"name": "r²SCAN+rVV10, with Löwdin's projections of the states", "program": "our DFT code", "known_error": "In our tests on 61 crystals, our DFT code and VASP agreed within 0.05 eV on a centre and 1 point on a share nine times in ten, but another choice of orbitals often changes a share by 10 to 60% of itself, and typically moves a centre by 0.1 eV, or by 0.3 for an early metal's d and 0.7 for a metal's p."}, "notes": ["Our DFT code projects the states on free atoms' orbitals, made orthogonal by Löwdin's method, and our own script averages over energy, so counts and shares are approximate.", "A shell's centre is the mean energy of the middle 80% of its filled states, over all its element's atoms, and its marks are the means around their 10% and 90% points. Its count includes its share of the bonds, so a formally empty shell has one too.", "Energies are from the valence-band top, and states are counted down to −17 eV. A shell may have gaps between its marks, so its centre is a mean and needn't be a level. Weight in a distant band can pull a mark far out, and the centre too.", "The shares of the highest filled and the lowest empty state are means over any states that are degenerate with them. Those within 0.3 eV can differ, since a flatter band nearby can outweigh that state.", "The rest of the states lies in shells that aren't named, such as most elements' outer s, or in no orbital, as between the atoms.", "These states are calculated without spin–orbit coupling, which would split Se 4p and Tl 6p.", "The remaining notes are on the crystal's structure and ground state.", "The gap in r²SCAN+rVV10 is typically 20 to 30% too narrow, by our tests."], "values": {"filled_shells": {"Tl 6s": {"electrons_per_atom": 1.9, "centre_eV": -4.39, "lower_mark_eV": -5.9, "upper_mark_eV": -0.9}, "Tl 6p": {"electrons_per_atom": 1.0, "centre_eV": null, "lower_mark_eV": null, "upper_mark_eV": -0.8}, "Si 3p": {"electrons_per_atom": 2.3, "centre_eV": null, "lower_mark_eV": null, "upper_mark_eV": -2.5}, "Se 4p": {"electrons_per_atom": 4.5, "centre_eV": -2.34, "lower_mark_eV": -5.9, "upper_mark_eV": -0.6}}, "shares_within_0.3_eV_of_the_valence_band_top_percent": {"Se 4p": 72, "Tl 6s": 20, "Tl 6p": 5, "Si 3p": 1, "the rest": 2}, "shares_within_0.3_eV_of_the_conduction_band_bottom_percent": {"Tl 6p": 46, "Se 4p": 20, "Si 3p": 8, "Tl 6s": 3, "the rest": 24}, "shares_of_the_highest_filled_state_percent": {"Se 4p": 71, "Tl 6s": 22, "Tl 6p": 5, "the rest": 2}, "shares_of_the_lowest_empty_state_percent": {"Tl 6p": 47, "Se 4p": 20, "Si 3p": 6, "Tl 6s": 2, "the rest": 25}}, "structure": {"cell": {"a": 6.802, "b": 6.878, "c": 8.693, "alpha": 111.47, "beta": 91.04, "gamma": 112.92}, "sites": [["Tl", "2i", 0.0598, 0.3888, 0.1686], ["Tl", "2i", 0.3216, 0.2461, 0.6048], ["Si", "2i", 0.4537, 0.0681, 0.1814], ["Se", "2i", 0.1145, 0.984, 0.2299], ["Se", "2i", 0.2849, 0.7407, 0.59], ["Se", "2i", 0.4733, 0.7358, 0.9947]], "relaxed_in": "r²SCAN+rVV10", "starting_structure": "a calculated one from the Materials Project"}, "ground_state": {"method": "r²SCAN+rVV10", "program": "our DFT code", "energy_above_hull_meV_per_atom": 0, "magnetic_order": "none"}, "notes_on_the_results": {"notes": ["Part of Tl 6p lies far down, among the s bands, which pull its lower mark down to −13.0 eV, and can pull its centre too, which comes out at −3.70 eV, so neither is given as a value.", "Part of Si 3p lies far down, among the s bands, which pull its lower mark down to −13.0 eV, and can pull its centre too, which comes out at −6.06 eV, so neither is given as a value."]}, "run_times": {"this_property": ["Our DFT code, r²SCAN+rVV10 single point with density of states (12 atoms, 80 k-points, 630-point k-mesh for the density of states): 54 s on 16 vCPUs (AMD EPYC)."]}}